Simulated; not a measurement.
{"formula": "ScNi2Ag", "space_group": "P4/mmm", "property": "Bader charges", "method": {"name": "r²SCAN, with Bader's analysis of the density", "program": "our DFT code", "known_error": "In our tests on over 100 crystals, our DFT code's and VASP's mean charges of an element differed by 0.01 e in the median, and by about 0.3 e at most, in perchlorates, where our DFT code's match a calculation with all the electrons."}, "notes": ["A Bader charge is not an oxidation state: in a salt it's usually smaller, and in an alloy it also counts how the atoms share the space.", "Our own script averages the atoms' charges, and gives any maximum of the density on a bond between two like atoms of a non-metal or metalloid to those atoms.", "Electrons between the atoms, as in an electride, count as an atom's unless the density has a maximum there."], "structure": {"cell": {"a": 3.971, "c": 3.58}, "sites": [["Sc", "1a", 0, 0, 0], ["Ni", "2e", 0, 0.5, 0.5], ["Ag", "1c", 0.5, 0.5, 0]], "relaxed_in": "r²SCAN", "starting_structure": "a calculated one from the Alexandria database"}, "values": {"mean_charges_e": {"Sc": 1.55, "Ni": -0.5, "Ag": -0.56}, "mean_basin_volumes_Å3": {"Sc": 9.9, "Ni": 14.5, "Ag": 17.5}}, "ground_state": {"method": "r²SCAN", "program": "our DFT code", "energy_above_hull_meV_per_atom": 140, "magnetic_order": "none"}, "run_times": {"this_property": ["Our DFT code, r²SCAN single point with Bader charges (4 atoms, 3,718 k-points): 33 s on 4 vCPUs (Intel Xeon)."]}}